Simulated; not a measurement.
{"formula": "Co2Si", "space_group": "Pnma", "property": "orbital make-up of the electronic states", "method": {"name": "r²SCAN, with Löwdin's projections of the states", "program": "our DFT code", "known_error": "In our tests on 61 crystals, our DFT code and VASP agreed within 0.05 eV on a centre and 1 point on a share nine times in ten, but another choice of orbitals often changes a share by 10 to 60% of itself, and typically moves a centre by 0.1 eV, or by 0.3 for an early metal's d and 0.7 for a metal's p."}, "notes": ["Our DFT code projects the states on free atoms' orbitals, made orthogonal by Löwdin's method, and our own script averages over energy, so counts and shares are approximate.", "A shell's centre is the mean energy of the middle 80% of its filled states, over all its element's atoms, and its marks are the means around their 10% and 90% points. Its count includes its share of the bonds, so a formally empty shell has one too.", "Energies are from the Fermi level, and states are counted down to −12 eV, or −17 for Si 3p. A shell may have gaps between its marks, so its centre is a mean and needn't be a level. Weight in a distant band can pull a mark far out, and the centre too.", "Densities of states are of both spins, and are converged to about 5%, except beside narrow peaks and in dips. Those at the Fermi level are averaged over about 0.1 eV, so beside a steep edge they take in its tail.", "The rest of the states lies in shells that aren't named, such as most elements' outer s, or in no orbital, as between the atoms. Most metals' empty p shells aren't projected on, so their neighbours' counts and shares take in part of that weight.", "The remaining notes are on the crystal's structure and ground state.", "r²SCAN puts the magnetic metals Cr, Fe and Co too low in energy beside many of their compounds, so one that has been made can seem unstable, most of all where that element is among its competing phases.", "r²SCAN can give a metal moments that are too large, or that the real one lacks, and can choose the wrong order."], "caution": "The crystal's structure or ground state is in some doubt; see the notes after the results.", "values": {"filled_shells": {"Co 3d": {"electrons_per_atom": 8.0, "centre_eV": -2.1, "lower_mark_eV": -4.6, "upper_mark_eV": -0.6}, "Si 3p": {"electrons_per_atom": 3.0, "centre_eV": -4.82, "lower_mark_eV": -7.9, "upper_mark_eV": -2.0}}, "states_at_the_fermi_level_per_eV_per_atom": 0.47, "mean_states_per_eV_per_atom_in_ranges_from_the_fermi_level": {"−1.5 to 0 eV": 1.5, "−0.3 to 0 eV": 0.74, "0 to 0.3 eV": 0.44, "0 to 1.5 eV": 0.5}, "shares_at_the_fermi_level_percent": {"Co 3d": 83, "Si 3p": 9, "the rest": 7}, "states_at_the_fermi_level_per_eV_per_atom_of_its_element": {"Co 3d": 0.59, "Si 3p": 0.13}}, "structure": {"cell": {"a": 4.853, "b": 3.705, "c": 6.966}, "sites": [["Co", "4c", 0.0353, 0.25, 0.2211], ["Co", "4c", 0.1727, 0.25, 0.5633], ["Si", "4c", 0.2009, 0.25, 0.8961]], "relaxed_in": "r²SCAN", "starting_structure": "a measured one from the Crystallography Open Database"}, "ground_state": {"method": "r²SCAN", "program": "our DFT code", "energy_above_hull_meV_per_atom": 4, "magnetic_order": "ferromagnetic"}, "notes_on_the_results": {"notes": ["Within 1.5 eV of the Fermi level the density of states, per eV and atom and averaged over about 0.1 eV, is highest (2.01) at −1.10 eV. It stays above half of that from −2.63 to −0.33 eV. Within 1.5 eV of the Fermi level it is lowest (0.34) at the upper end of that range.", "The remaining notes are on the crystal's structure and ground state.", "Learned potentials relaxed some other structures of this formula and put them higher, and DFT didn't calculate them, so one may still be lower."]}, "run_times": {"this_property": ["Our DFT code, r²SCAN single point with density of states (12 atoms, 400 k-points, 2,520-point k-mesh for the density of states, spin-polarised): 55 s on 16 vCPUs (AMD EPYC)."]}}